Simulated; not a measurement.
{"material": "amorphous SiO₂/largely crystalline HfO₂ with an oxide layer of 50% Rb and 50% Tb", "family": "dipole layers between amorphous silica and largely crystalline hafnia", "design": {"dopant": "Rb", "codopant": "Tb", "share": 50}, "added_cations_1e14_per_cm2": {"Rb": 3.63, "Tb": 3.63}, "method": "Learned potentials made this structure. NEP89 quenched the two films, and PET-MAD relaxed them, and then, with every mass set to 25 u, melted the middle of the stack at 5000 K, held it at 3200 K for 4.5 ps, cooled it to 1400 K in 9 ps and then to 100 K, and relaxed it. r²SCAN in our DFT code at 500 eV (PAW, Γ point, dipole correction) then relaxed it for up to 12 steps, towards 0.12 eV/Å. Atoms tagged 0 stayed where the potentials put them, and those tagged 2 moved as one body. The undoped stacks' and crystalline oxides' values were calculated beforehand in our DFT code, with the same PAW files. A threshold shift is the vacuum step of a blank, which is the same stack with a layer of HfO₂, less this stack's. The learned potential is poor for open 4f shells, so it melted Y in place of Tb, and only the DFT relaxation tells the two apart. There Tb is trivalent, with its 4f electrons held in the core, so their levels are left out of the gap.", "check_against_measurements": "This method missed its check: for six elements, differences between mean shifts were 0.32 V off, where 0.25 was allowed and predicting no change gives 0.44. That supports a large change's direction, and not its size. The other quantities are unchecked. No measured shift was compared for Rb. No measured shift was compared for Tb.", "limits": "There is no silicon channel, gate metal or fixed charge, and the layer was put at the interface by hand. The potentials have no explicit long-range electrostatics. PET-MAD's energies favour large dipoles more than r²SCAN's do, so it probably exaggerates differences between layers. The slab's free faces can set its gap. The melt's height is fixed by an assumed volume for each oxide, which the added thickness mostly repeats.", "note": "This is one small glass. Its step scatters from glass to glass by 0.6 to 1.2 V, depending on the layer, so only the mean of many is a prediction. A state's shares are as our DFT code divides it among the atoms, and another division would give other shares.", "caution": "Some of these results are doubtful; see the notes after them.", "zero_of_the_shifts": "The blank only adds HfO₂ to HfO₂, which should shift nothing, yet its vacuum step lies 0.26 ± 0.05 V from that of the stack with no layer, for an unknown cause. So the zero of these shifts is unsure by about that much, and those from the blank were mostly more negative than the measured ones.", "threshold_shift_of_all_cells_V": {"mean": -1.155, "standard_error": 0.095, "cells": 125, "mean_from_the_stack_with_no_layer": -0.887}, "r2SCAN": {"vacuum_step_hafnia_less_silica_eV": -0.173, "slab_gap_eV": 3.637, "highest_filled_state_shares": {"Si": 0.0, "O": 0.93, "Hf": 0.01, "Rb": 0.0, "Tb": 0.05}, "lowest_empty_state_shares": {"Si": 0.0, "O": 0.43, "Hf": 0.55, "Rb": 0.01, "Tb": 0.01}, "threshold_shift_V": -1.353, "largest_force_left_eV_per_angstrom": 0.068, "dopants": {"Rb": {"effective_coordination_number": 5.97, "oxygen_bond_angstrom": 2.944, "share_of_its_oxygens_on_Si": 0.65, "share_of_its_oxygens_on_Hf": 0.57}, "Tb": {"effective_coordination_number": 4.91, "oxygen_bond_angstrom": 2.245, "share_of_its_oxygens_on_Si": 0.35, "share_of_its_oxygens_on_Hf": 0.7}}, "Si_O_Si_bridges": 43, "oxygens_on_one_Si": 10, "O_O_bonds": 0}, "structure_from_the_learned_potentials": {"cell_angstrom": [10.5, 10.5, 29.0], "elements": "Si Si O O Si O Si O Si Si O O O O O O Si O O Si O O Si O O O O O Si O O O O Si O O Si Si O O Si O Si Si O O Si Si O O O O O O Si O O O O O O O Si O O Si O Si Si O O Si O O O Hf Hf O Hf Hf O Hf Hf O O O O O O Hf O O O O O O O O O Hf Hf O O O Hf Hf O O O Hf O O O O Hf O Hf O O Hf Hf O Hf Hf Hf Hf O O O O O Hf O Hf O O O O O Hf O O O Hf Rb O O Tb Tb Rb O O Rb Rb O O Tb O Tb O", "tags": "1010111100011110001000011011000000011001111000111010100111000110000100011122122211121221221112212221211211121222212111221211212111222211212111221111111111111111", "positions_angstrom": [[0.745, 4.052, 11.832], [3.743, 7.962, 6.102], [9.711, 9.355, 10.399], [6.683, 7.696, 7.997], [8.931, 6.247, 11.941], [1.067, 7.59, 9.526], [9.475, 10.13, 14.369], [2.698, 5.602, 9.126], [7.82, 4.75, 7.155], [2.595, 2.684, 7.431], [5.491, 1.182, 6.268], [3.791, 7.838, 10.675], [4.874, 5.154, 12.559], [5.667, 8.34, 12.462], [5.923, 9.471, 10.087], [7.615, 5.301, 8.674], [2.109, 6.927, 8.411], [10.08, 1.79, 8.268], [6.21, 6.852, 10.383], [6.416, 6.373, 8.882], [4.412, 10.348, 8.23], [3.906, 3.559, 7.751], [4.159, 0.345, 6.694], [7.919, 9.74, 14.506], [8.87, 7.301, 13.105], [9.396, 4.462, 6.992], [5.536, 0.701, 13.382], [5.006, 1.234, 10.824], [6.806, 7.455, 6.385], [1.114, 6.364, 7.279], [6.284, 1.548, 8.765], [2.072, 2.208, 8.868], [2.573, 7.153, 5.25], [4.028, 4.717, 8.872], [5.128, 5.672, 8.219], [2.302, 4.74, 11.738], [9.924, 7.994, 9.568], [6.64, 1.864, 7.199], [7.368, 5.939, 6.13], [6.367, 3.028, 12.568], [5.228, 1.834, 12.336], [10.378, 5.443, 11.979], [0.137, 10.138, 11.495], [9.496, 8.738, 6.457], [3.752, 9.564, 5.802], [1.523, 3.654, 6.758], [5.331, 8.15, 10.91], [0.614, 2.098, 9.527], [4.408, 4.051, 10.284], [0.493, 5.216, 5.062], [7.662, 5.186, 12.169], [6.892, 3.44, 6.922], [0.628, 2.996, 12.955], [9.544, 8.254, 8.018], [1.056, 6.641, 5.687], [9.081, 6.874, 10.392], [9.814, 0.073, 12.844], [0.512, 0.987, 10.662], [3.296, 7.754, 7.666], [2.926, 1.389, 6.541], [8.011, 1.134, 6.802], [0.328, 3.51, 10.292], [3.82, 4.174, 11.806], [10.473, 7.84, 5.505], [5.292, 7.533, 5.77], [9.605, 1.288, 6.774], [10.063, 10.273, 6.392], [5.365, 0.357, 9.494], [0.107, 3.94, 6.054], [7.954, 8.522, 5.915], [10.096, 2.412, 5.665], [6.366, 4.639, 13.062], [0.892, 2.41, 20.302], [3.609, 5.352, 19.708], [2.076, 4.076, 22.121], [8.795, 0.575, 23.503], [5.152, 3.993, 19.539], [4.794, 7.58, 21.927], [3.549, 0.577, 23.512], [6.21, 2.326, 22.402], [5.601, 7.46, 18.102], [0.09, 9.777, 16.955], [9.551, 1.877, 19.338], [10.046, 4.079, 21.917], [9.058, 3.439, 18.278], [10.045, 0.578, 21.921], [4.845, 2.33, 23.879], [1.994, 9.53, 16.557], [4.794, 0.581, 21.925], [0.962, 5.827, 22.402], [8.09, 0.665, 19.242], [4.379, 9.581, 15.173], [6.08, 2.322, 20.185], [10.043, 7.578, 21.918], [2.075, 7.579, 22.122], [2.12, 6.952, 13.821], [10.093, 2.33, 23.877], [7.653, 9.328, 23.926], [7.652, 5.823, 23.932], [5.627, 6.002, 16.368], [6.209, 9.327, 22.405], [1.031, 4.598, 18.015], [1.024, 5.832, 20.363], [2.402, 2.327, 23.938], [7.644, 7.826, 18.572], [6.033, 0.381, 19.417], [2.887, 7.836, 19.147], [2.403, 9.328, 23.937], [9.228, 6.824, 19.28], [3.547, 7.577, 23.514], [7.324, 0.577, 22.111], [4.795, 4.084, 21.927], [2.074, 0.577, 22.124], [0.511, 7.84, 17.729], [0.962, 2.327, 22.406], [3.321, 2.673, 19.412], [5.949, 9.273, 14.138], [6.382, 7.608, 15.302], [10.094, 9.323, 23.877], [8.798, 7.573, 23.504], [4.604, 7.179, 19.858], [7.651, 2.324, 23.926], [2.205, 0.763, 19.722], [0.917, 7.674, 19.613], [0.961, 9.326, 22.406], [9.616, 5.376, 17.853], [7.325, 4.077, 22.112], [3.796, 6.706, 16.349], [6.077, 5.752, 20.246], [3.855, 10.46, 19.184], [7.321, 7.575, 22.119], [3.547, 4.077, 23.513], [10.093, 5.824, 23.874], [8.798, 4.074, 23.502], [7.722, 6.225, 17.234], [1.104, 9.563, 20.281], [4.844, 5.828, 23.889], [5.512, 4.367, 17.65], [2.401, 5.828, 23.933], [1.957, 4.183, 19.657], [8.641, 8.89, 17.311], [6.272, 8.96, 20.123], [4.846, 9.33, 23.883], [6.207, 5.825, 22.41], [2.42, 0.446, 13.879], [6.424, 4.873, 14.659], [10.142, 5.88, 16.008], [2.068, 7.242, 11.823], [1.706, 7.163, 15.773], [8.093, 2.848, 10.494], [0.517, 0.846, 18.323], [9.915, 0.694, 15.533], [6.989, 2.073, 16.01], [0.799, 3.152, 15.579], [5.883, 0.005, 17.568], [3.833, 2.708, 12.526], [4.121, 9.124, 17.192], [10.314, 8.828, 15.018], [8.571, 7.366, 15.262], [1.386, 9.287, 11.929]]}, "structure_after_r2SCAN": {"cell_angstrom": [10.5, 10.5, 29.0], "elements": "Si Si O O Si O Si O Si Si O O O O O O Si O O Si O O Si O O O O O Si O O O O Si O O Si Si O O Si O Si Si O O Si Si O O O O O O Si O O O O O O O Si O O Si O Si Si O O Si O O O Hf Hf O Hf Hf O Hf Hf O O O O O O Hf O O O O O O O O O Hf Hf O O O Hf Hf O O O Hf O O O O Hf O Hf O O Hf Hf O Hf Hf Hf Hf O O O O O Hf O Hf O O O O O Hf O O O Hf Rb O O Tb Tb Rb O O Rb Rb O O Tb O Tb O", "tags": "1010111100011110001000011011000000011001111000111010100111000110000100011122122211121221221112212221211211121222212111221211212111222211212111221111111111111111", "positions_angstrom": [[0.755, 4.078, 11.788], [3.743, 7.962, 6.102], [9.733, 9.364, 10.4], [6.683, 7.696, 7.997], [8.97, 6.289, 11.901], [1.077, 7.61, 9.509], [9.56, 10.285, 14.337], [2.693, 5.595, 9.116], [7.82, 4.75, 7.155], [2.595, 2.684, 7.431], [5.491, 1.182, 6.268], [3.795, 7.849, 10.646], [4.895, 5.2, 12.534], [5.688, 8.36, 12.432], [5.93, 9.486, 10.075], [7.615, 5.301, 8.674], [2.109, 6.927, 8.411], [10.08, 1.79, 8.268], [6.212, 6.86, 10.377], [6.416, 6.373, 8.882], [4.412, 10.348, 8.23], [3.906, 3.559, 7.751], [4.159, 0.345, 6.694], [8.014, 9.873, 14.475], [8.949, 7.367, 13.039], [9.396, 4.462, 6.992], [5.664, 0.755, 13.305], [4.972, 1.257, 10.803], [6.806, 7.455, 6.385], [1.114, 6.364, 7.279], [6.284, 1.548, 8.765], [2.072, 2.208, 8.868], [2.573, 7.153, 5.25], [4.028, 4.717, 8.872], [5.128, 5.672, 8.219], [2.319, 4.735, 11.719], [9.943, 8.01, 9.56], [6.64, 1.864, 7.199], [7.368, 5.939, 6.13], [6.393, 3.097, 12.491], [5.269, 1.883, 12.295], [10.423, 5.488, 11.928], [0.17, 10.161, 11.477], [9.496, 8.738, 6.457], [3.752, 9.564, 5.802], [1.523, 3.654, 6.758], [5.333, 8.162, 10.893], [0.618, 2.114, 9.515], [4.423, 4.057, 10.28], [0.493, 5.216, 5.062], [7.703, 5.234, 12.112], [6.892, 3.44, 6.922], [0.593, 3.013, 12.893], [9.544, 8.254, 8.018], [1.056, 6.641, 5.687], [9.089, 6.883, 10.346], [9.859, 0.174, 12.792], [0.557, 0.99, 10.626], [3.296, 7.754, 7.666], [2.926, 1.389, 6.541], [8.011, 1.134, 6.802], [0.329, 3.537, 10.249], [3.845, 4.2, 11.803], [10.473, 7.84, 5.505], [5.292, 7.533, 5.77], [9.605, 1.288, 6.774], [10.063, 10.273, 6.392], [5.357, 0.367, 9.492], [0.107, 3.94, 6.054], [7.954, 8.522, 5.915], [10.096, 2.412, 5.665], [6.406, 4.701, 13.003], [1.172, 2.617, 20.144], [3.871, 5.532, 19.586], [2.384, 4.283, 21.967], [9.104, 0.782, 23.349], [5.42, 4.165, 19.444], [5.102, 7.787, 21.774], [3.857, 0.784, 23.359], [6.518, 2.533, 22.248], [5.791, 7.629, 17.984], [0.247, 9.916, 16.882], [9.805, 2.023, 19.25], [10.355, 4.286, 21.763], [9.346, 3.596, 18.201], [10.354, 0.784, 21.767], [5.153, 2.537, 23.725], [2.144, 9.643, 16.486], [5.103, 0.787, 21.771], [1.271, 6.034, 22.249], [8.334, 0.842, 19.068], [4.469, 9.616, 15.045], [6.38, 2.511, 20.047], [10.352, 7.785, 21.764], [2.383, 7.786, 21.969], [2.199, 6.902, 13.83], [10.401, 2.536, 23.723], [7.961, 9.535, 23.773], [7.961, 6.03, 23.778], [5.813, 6.111, 16.306], [6.518, 9.534, 22.251], [1.32, 4.862, 17.838], [1.3, 6.006, 20.216], [2.71, 2.534, 23.784], [7.836, 7.92, 18.55], [6.272, 0.574, 19.255], [3.086, 7.983, 18.999], [2.712, 9.534, 23.783], [9.438, 6.937, 19.224], [3.856, 7.784, 23.36], [7.633, 0.784, 21.957], [5.103, 4.291, 21.773], [2.383, 0.784, 21.97], [0.641, 7.998, 17.66], [1.27, 2.533, 22.252], [3.6, 2.861, 19.309], [6.064, 9.332, 14.065], [6.539, 7.693, 15.212], [10.402, 9.53, 23.723], [9.107, 7.78, 23.35], [4.812, 7.349, 19.732], [7.96, 2.531, 23.772], [2.45, 0.951, 19.597], [1.122, 7.853, 19.52], [1.269, 9.533, 22.252], [9.826, 5.533, 17.77], [7.633, 4.284, 21.958], [3.988, 6.769, 16.304], [6.353, 5.973, 20.088], [4.089, 10.623, 19.097], [7.63, 7.782, 21.965], [3.856, 4.284, 23.36], [10.402, 6.031, 23.72], [9.106, 4.281, 23.348], [7.917, 6.343, 17.174], [1.372, 9.753, 20.142], [5.153, 6.034, 23.735], [5.748, 4.468, 17.552], [2.71, 6.034, 23.78], [2.221, 4.379, 19.482], [8.799, 9.009, 17.278], [6.544, 9.164, 19.971], [5.155, 9.536, 23.729], [6.516, 6.031, 22.256], [2.486, 0.476, 13.851], [6.511, 4.935, 14.589], [10.297, 6.007, 15.916], [2.073, 7.245, 11.844], [1.899, 7.205, 15.823], [8.122, 2.874, 10.474], [0.735, 1.006, 18.207], [10.018, 0.86, 15.476], [7.231, 2.228, 15.883], [0.937, 3.327, 15.46], [6.048, 0.236, 17.413], [3.874, 2.742, 12.54], [4.3, 9.282, 17.116], [10.436, 9.0, 14.947], [8.742, 7.506, 15.224], [1.417, 9.31, 11.918]]}, "notes_on_the_results": {"known_limit": "Where our DFT code holds a lanthanide's 4f shell in the core, it uses pslibrary's PAW files with an added f projector. That projector was set by agreement with VASP, so a repeat in VASP isn't wholly independent. "}, "run_times": ["melt and quench of 2 cells with the learned potential PET-MAD, 64 runs (160 atoms): 2,003 to 4,885 s each on 4 vCPUs (AMD EPYC, Intel Xeon).", "r²SCAN relaxation in our DFT code, 125 runs (160 atoms): 117 to 984 s each on 16 vCPUs (AMD EPYC, Intel Xeon).", "HSE06 single point in our DFT code, 4 runs (160 atoms): 508 to 634 s each on 16 vCPUs (AMD EPYC)."]}